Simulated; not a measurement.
{"formula": "Nb3NiRu2", "space_group": "Cmmm", "property": "relaxed structure and formation energy", "method": {"name": "r²SCAN", "program": "dft", "known_error": "On alloys and other crystals with few anions or none in our tests, it missed measured formation enthalpies by 0.05 eV per atom and volumes by 1.5% on average. Its competing phases and elements may have used any of our builds. Put on one zero, their energies agreed within 0.13 meV per atom in nine of ten, but about one magnetic run in fifty ended in another state."}, "notes": ["A learned potential took the relaxation's first steps, and DFT finished it. No distortion of lower symmetry was looked for, except any that an order of spins or orbitals brings, so the crystal may be unstable against one.", "The hull is built from a list of measured and predicted phases of these elements, in the same method. Most of those were relaxed by a learned potential and then loosely by DFT, which in a few left the potential's cell as it was.", "In our tests the cohesive energies of 22 transition metals missed by 0.4 eV per atom on average, and a compound carries its elements' errors in proportion.", "The states at the Fermi level are averaged over about 0.1 eV.", "A label such as Nb1 counts that element's sites, in the structure's order.", "The formation energy is relative to bcc Nb, ferromagnetic fcc Ni and hcp Ru.", "Our list of phases has no other structure of this formula, so none was compared."], "values": {"formation_energy_eV_per_atom": -0.209, "energy_above_hull_meV_per_atom": 83, "cohesive_energy_eV_per_atom": 6.3, "band_gap_eV": 0.0, "states_at_fermi_level_per_eV_per_atom": 0.5, "unenhanced_sommerfeld_coefficient_mJ_per_K2_per_mol_of_atoms": 1.18, "density_g_per_cm3": 9.76, "volume_Å3_per_atom": 15.3, "magnetic_order": "none", "dimensions_of_bonding": 3, "is_polar": false, "nearest_neighbours_Å": {"Nb–Ni": 2.46, "Nb–Ru": 2.66}, "neighbours": {"Nb1": "2 Ni at 2.46 Å, 6 Ru (2 at 2.66, 2 at 2.70 and 2 at 2.72 Å) and 6 Nb (1 at 3.08, 4 at 3.21 and 1 at 3.28 Å)", "Nb2": "3 Ni (2 at 2.68 and 1 at 2.88 Å), 5 Ru at 2.69 to 2.91 Å and 6 Nb at 2.90 to 3.39 Å", "Ni": "8 Nb (2 at 2.46, 4 at 2.68 and 2 at 2.88 Å) and 2 Ru at 2.84 Å", "Ru1": "8 Nb (4 at 2.72 and 4 at 2.79 Å), 4 Ni at 2.84 Å and 2 Ru at 3.18 Å", "Ru2": "8 Nb (4 at 2.66 and 4 at 2.91 Å) and 6 Ru (4 at 3.10 and 2 at 3.18 Å)", "Ru3": "8 Nb (2 at 2.69, 2 at 2.70 and 4 at 2.75 Å) and 4 Ru (2 at 3.10 and 2 at 3.11 Å)"}, "shortest_distances_of_other_pairs_Å": {"Ni–Ni": 3.67}, "lowest_mixture_of_other_formulas": [{"formula": "NbRu", "space_group": "Immm", "share_of_atoms": 0.444, "formation_energy_eV_per_atom": -0.309, "structure_is_by_analogy": true}, {"formula": "Nb2Ru", "space_group": "P-3m1", "share_of_atoms": 0.333, "formation_energy_eV_per_atom": -0.275, "structure_is_from": "OQMD"}, {"formula": "NbNi3", "space_group": "Pmmn", "share_of_atoms": 0.222, "formation_energy_eV_per_atom": -0.281, "structure_is_from": "the Materials Project"}], "energy_above_that_mixture_meV_per_atom": 83}, "structure": {"cell": {"a": 4.329, "b": 13.334, "c": 6.36}, "sites": [["Nb", "4k", 0, 0, 0.2579], ["Nb", "8n", 0, 0.3226, 0.2336], ["Ni", "4i", 0, 0.1375, 0], ["Ru", "2b", 0.5, 0, 0], ["Ru", "2c", 0.5, 0, 0.5], ["Ru", "4j", 0, 0.1663, 0.5]], "relaxed_in": "r²SCAN", "before_relaxation": {"source": "a calculated one from the Alexandria database", "space_group": "Cmmm", "cell": {"a": 4.348, "b": 13.386, "c": 6.471}, "sites": [["Nb", "4k", 0, 0, 0.2589], ["Nb", "8n", 0, 0.3232, 0.2332], ["Ni", "4i", 0, 0.139, 0], ["Ru", "2b", 0.5, 0, 0], ["Ru", "2c", 0.5, 0, 0.5], ["Ru", "4j", 0, 0.1668, 0.5]]}}, "notes_on_the_results": {"notes": ["No lower state came from starting with parallel or opposed spins."]}, "run_times": {"relaxation_and_ground_state": ["The learned potential PET-OMat, first guess at the structure, which DFT may not use (12 atoms): 17 s on 4 vCPUs (AMD EPYC).", "r²SCAN single point, 9 runs (12 atoms): from 15 s (200 k-points, light settings) to 52 s (200 k-points, spin-polarised, light settings) on 4 vCPUs (Intel Xeon), summing to 5.6 min.", "r²SCAN single point, 3 runs (spin-polarised, light settings): from 6 s (12 atoms, 200 k-points) to 86 s (24 atoms, 96 k-points) on 16 vCPUs, summing to 1.8 min.", "r²SCAN relaxation, 2 runs (12 atoms, 5 steps): 15 s (192 k-points) and 19 s (480 k-points) on 16 vCPUs (Intel Xeon).", "r²SCAN single point with band energies (12 atoms, 240 k-points, bands at 214 k-points): 9 s on 16 vCPUs (AMD EPYC).", "Together these used 64 vCPU-minutes."]}}